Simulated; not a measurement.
{"formula": "Ag3In2(PO4)3", "space_group": "C2/c", "property": "surface energy and band edges", "of": {"face": "(1 0 0)", "terminations": ["O, with O at 0.35 Å and O at 0.43 Å beneath it as cut", "O, with O at 0.44 Å and Ag3P at 1.05 Å beneath it as cut"]}, "method": {"name": "r²SCAN on a slab, with HSE06 for the band edges that are marked so", "program": "dft", "known_error": "In our tests on ten faces, ionisation energies were on average 0.4 eV off in HSE06 and 0.8 in r²SCAN, and up to 1.1 and 1.7 too low (MgO), and seven faces' affinities 0.3 and 0.4 eV off on average, and up to 0.9 and 1.2; the surface energy is untested."}, "notes": ["The cut breaks 16.4 Ag–O (2.40 to 2.90 Å) and 4.7 In–O (2.11 to 2.15 Å) bonds per nm², for the two new faces together.", "The slab's two sides differ, so its energy and stress are their means, and any pair of numbers is in the order of the terminations.", "The slab is bare and stoichiometric. A learned potential (PET-OMat) chose its cut and starting positions, from which r²SCAN relaxed it, with its middle held. A reconstruction may have been missed.", "The remaining notes are on the crystal's structure and ground state.", "r²SCAN puts Cu's and Ag's filled d levels too high, so such a compound's gap is typically 0.8 to 1.5 eV too narrow, and can close."], "caution": "Some of these results are doubtful; see the notes after them.", "values": {"mean_surface_energy_J_per_m2": 0.6, "ionisation_energy_eV": [6.39, 6.08], "electron_affinity_eV": [4.71, 4.41], "ionisation_energy_hse06_eV": [7.35, 6.96], "electron_affinity_hse06_eV": [4.36, 3.96], "mean_tensile_surface_stress_averaged_over_directions_N_per_m": 1.9, "outer_atoms_move_out_from_slab_middle_A": [{"O": -0.32}, {"O": -0.16}]}, "structure": {"cell": {"a": 12.635, "b": 12.875, "c": 6.621, "beta": 113.61}, "sites": [["Ag", "4a", 0, 0, 0], ["Ag", "4e", 0, 0.2188, 0.25], ["Ag", "4e", 0, 0.4976, 0.25], ["In", "8f", 0.2276, 0.3439, 0.1533], ["P", "4e", 0, 0.7695, 0.25], ["P", "8f", 0.2401, 0.3986, 0.6371], ["O", "8f", 0.0522, 0.3009, 0.9555], ["O", "8f", 0.0904, 0.1583, 0.7203], ["O", "8f", 0.1386, 0.0727, 0.3344], ["O", "8f", 0.1684, 0.4984, 0.6298], ["O", "8f", 0.1758, 0.3383, 0.4205], ["O", "8f", 0.241, 0.329, 0.8307]], "relaxed_in": "r²SCAN", "starting_structure": "a calculated one from the Materials Project", "slab": {"atoms": 120, "thickness_A": 17.4, "surface_cell": {"a": 6.62, "b": 12.87, "gamma": 90.0}}}, "ground_state": {"method": "r²SCAN", "program": "dft", "energy_above_hull_meV_per_atom": 0, "magnetic_order": "none"}, "notes_on_the_results": {"notes": ["Relaxing moves Ag atoms by up to 1.6 Å, so the values are of a face that has rearranged, and may no longer end as it was cut."]}, "run_times": {"this_property": ["The learned potential PET-OMat, first guess at the structure, which DFT may not use (40 atoms): 14 s on 4 vCPUs (AMD EPYC).", "The learned potential PET-OMat, screening and relaxations of candidate slabs, 4 runs: from 3.1 min (at most 128 atoms, 1 face) to 18 min (at most 128 atoms, 12 faces) on 16 vCPUs, summing to 39 min.", "r²SCAN single point, 10 runs: from 11 s (40 atoms, 36 k-points) to 1.8 min (120 atoms, 8 k-points, cell with vacuum) on 16 vCPUs, summing to 7.4 min.", "r²SCAN single point (80 atoms, 2 k-points, cell with vacuum): 35 s on 4 vCPUs (AMD EPYC).", "r²SCAN relaxation in a fixed cell, 5 runs (6 k-points, cell with vacuum): from 38 s (80 atoms, 6 steps) to 1.8 min (120 atoms, 7 steps) on 16 vCPUs (AMD EPYC), summing to 5.8 min.", "r²SCAN single point with band energies, 3 runs: from 10 s (40 atoms, 24 k-points, bands at 1 k-point) to 2.7 min (120 atoms, 8 k-points, bands at 17 k-points, cell with vacuum) on 16 vCPUs, summing to 5.5 min.", "r²SCAN single point with band energies (40 atoms, 18 k-points, bands at 1 k-point): 18 s on 4 vCPUs (Intel Xeon).", "HSE06 single point with band energies (40 atoms, 24 k-points, bands at 1 k-point): 34 s on 32 vCPUs (AMD EPYC).", "HSE06 single point, 2 runs (80 atoms, cell with vacuum): 63 s (2 k-points) and 2.1 min (4 k-points) on 16 vCPUs.", "Together these used 17 vCPU-hours.", "These runs were for 3 cuts of its faces together."]}}